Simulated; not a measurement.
{"formula": "Sr2Pt3AuGa4", "space_group": "P-4m2", "property": "Bader charges", "method": {"name": "r²SCAN, with Bader's analysis of the density", "program": "our DFT code", "known_error": "In our tests on over 100 crystals, our DFT code's and VASP's mean charges of an element differed by 0.01 e in the median, and by about 0.3 e at most, in perchlorates, where our DFT code's match a calculation with all the electrons."}, "notes": ["Sites are numbered by element in the order of the structure's list, and are given only where an element's atoms differ by 0.05 e or more.", "A Bader charge is not an oxidation state: in a salt it's usually smaller, and in an alloy it also counts how the atoms share the space.", "Our own script averages the atoms' charges, and gives any maximum of the density on a bond between two like atoms of a non-metal or metalloid to those atoms.", "Electrons between the atoms, as in an electride, count as an atom's unless the density has a maximum there.", "The values leave out spin–orbit coupling."], "structure": {"cell": {"a": 4.476, "c": 10.086}, "sites": [["Sr", "2g", 0, 0.5, 0.2494], ["Pt", "1a", 0, 0, 0], ["Pt", "2g", 0, 0.5, 0.6243], ["Au", "1b", 0.5, 0.5, 0], ["Ga", "1c", 0.5, 0.5, 0.5], ["Ga", "1d", 0, 0, 0.5], ["Ga", "2g", 0, 0.5, 0.8729]], "relaxed_in": "r²SCAN", "starting_structure": "a calculated one from the Alexandria database"}, "values": {"mean_charges_e": {"Sr": 1.45, "Pt": -1.31, "Au": -0.83, "Ga": 0.46}, "charges_of_unlike_sites_e": {"Pt1": -1.05, "Pt2": -1.43}, "mean_basin_volumes_Å3": {"Sr": 18.0, "Pt": 26.9, "Au": 24.1, "Ga": 15.3}}, "ground_state": {"method": "r²SCAN", "program": "our DFT code", "energy_above_hull_meV_per_atom": 8, "magnetic_order": "none"}, "run_times": {"this_property": ["Our DFT code, r²SCAN single point with Bader charges (10 atoms, 432 k-points): 44 s on 4 vCPUs (AMD EPYC)."]}}